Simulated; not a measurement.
{"formula": "Ru(Se2O5)(SeO4)", "space_group": "Cc", "property": "orbital make-up of the electronic states", "method": {"name": "r²SCAN, with Löwdin's projections of the states", "program": "our DFT code", "known_error": "In our tests on 61 crystals, our DFT code and VASP agreed within 0.05 eV on a centre and 1 point on a share nine times in ten, but another choice of orbitals often changes a share by 10 to 60% of itself, and typically moves a centre by 0.1 eV, or by 0.3 for an early metal's d and 0.7 for a metal's p."}, "notes": ["Our DFT code projects the states on free atoms' orbitals, made orthogonal by Löwdin's method, and our own script averages over energy, so counts and shares are approximate.", "A shell's centre is the mean energy of the middle 80% of its filled states, over all its element's atoms, and its marks are the means around their 10% and 90% points. Its count includes its share of the bonds, so a formally empty shell has one too.", "What a shell has below the lowest energy that is counted, as in the 2s bands of N, O and F, is left out, so its count can be short.", "Energies are from the valence-band top, and states are counted down to −12 eV. A shell may have gaps between its marks, so its centre is a mean and needn't be a level. Weight in a distant band can pull a mark far out, and the centre too.", "The shares of the highest filled and the lowest empty state are means over any states that are degenerate with them. Those within 0.3 eV can differ, since a flatter band nearby can outweigh that state.", "The rest of the states lies in shells that aren't named, such as most elements' outer s, or in no orbital, as between the atoms. Most metals' empty p shells aren't projected on, so their neighbours' counts and shares take in part of that weight.", "These states are calculated without spin–orbit coupling, which would split Se 4p.", "The remaining notes are on the crystal's structure and ground state.", "r²SCAN can choose the wrong magnetic order, or give one to a crystal that really has none."], "caution": "The crystal's structure or ground state is in some doubt; see the notes after the results.", "values": {"filled_shells": {"Ru 4d": {"electrons_per_atom": 5.9, "centre_eV": -3.4, "lower_mark_eV": -7.4, "upper_mark_eV": -0.4}, "Se 4p": {"electrons_per_atom": 1.8, "centre_eV": -6.0, "lower_mark_eV": -8.1, "upper_mark_eV": -2.4}, "O 2p": {"electrons_per_atom": 4.7, "centre_eV": -3.75, "lower_mark_eV": -7.4, "upper_mark_eV": -1.5}}, "shares_within_0.3_eV_of_the_valence_band_top_percent": {"Ru 4d": 63, "O 2p": 26, "Se 4p": 7, "the rest": 4}, "shares_within_0.3_eV_of_the_conduction_band_bottom_percent": {"Ru 4d": 66, "O 2p": 25, "Se 4p": 4, "the rest": 5}, "shares_of_the_highest_filled_state_percent": {"Ru 4d": 57, "O 2p": 32, "Se 4p": 7, "the rest": 5}, "shares_of_the_lowest_empty_state_percent": {"Ru 4d": 66, "O 2p": 23, "Se 4p": 5, "the rest": 6}}, "structure": {"cell": {"a": 14.026, "b": 7.686, "c": 9.25, "beta": 127.96}, "sites": [["Ru", "4a", 0, 0.2456, 0], ["Se", "4a", 0.0804, 0.4683, 0.7998], ["Se", "4a", 0.2495, 0.0023, 0.2541], ["Se", "4a", 0.376, 0.4812, 0.6397], ["O", "4a", 0.0639, 0.4674, 0.9675], ["O", "4a", 0.0675, 0.3136, 0.2575], ["O", "4a", 0.1508, 0.144, 0.0795], ["O", "4a", 0.1828, 0.0954, 0.8213], ["O", "4a", 0.2391, 0.4431, 0.9259], ["O", "4a", 0.316, 0.1076, 0.6923], ["O", "4a", 0.3494, 0.1479, 0.4229], ["O", "4a", 0.4243, 0.3188, 0.2375], ["O", "4a", 0.4449, 0.4748, 0.5396]], "relaxed_in": "r²SCAN", "starting_structure": "a calculated one from the Alexandria database"}, "ground_state": {"method": "r²SCAN", "program": "our DFT code", "energy_above_hull_meV_per_atom": 60, "magnetic_order": "antiferromagnetic"}, "notes_on_the_results": {"notes": ["The remaining notes are on the crystal's structure and ground state.", "Without a U, the gap in r²SCAN of a compound with moments on an open d shell can be several times too narrow.", "The ground state leaves out spin–orbit coupling, which is strong on Ru, and can change or remove the moments, and with them the order and any gap."]}, "run_times": {"this_property": ["Our DFT code, r²SCAN single point with density of states (26 atoms, 5×5×5 k-mesh, 9×9×9 k-mesh for the density of states, spin-polarised): 9.9 min on 16 vCPUs (AMD EPYC)."]}}